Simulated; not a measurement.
{"formula": "YMnSi", "space_group": "P4/nmm", "property": "surface energy and work function", "of": {"face": "(1 0 2)", "termination": "Si, with Y at 0.66 Å and Mn at 1.18 Å beneath it as cut"}, "method": {"name": "r²SCAN on a slab", "program": "dft", "known_error": "In our r²SCAN tests on four faces of Fe and Ni, work functions were 0.25 to 1.0 eV too low, and Fe's mean surface energy matched measurement; other magnets' are untested."}, "notes": ["The slab was started in the crystal's magnetic order, and no other was tried at the face.", "The surface stress is rough: in our test on one face of a metal, it went from 0.8 to 1.9 N/m with the mesh and the thickness.", "The moments are sizes, for each element's outermost atoms, however deep those lie. Each is within a sphere whose radius is about 0.4 of its atom's shortest bond, so a change in that bond at the face changes the value by that alone.", "The cut isn't flat, but goes round some atoms.", "The slab is bare and stoichiometric. A learned potential (PET-OMat) chose its cut and starting positions, from which r²SCAN relaxed it. A reconstruction may have been missed, and no other thickness was tried.", "The remaining notes are on the crystal's structure and ground state.", "r²SCAN can give a metal moments that are too large, or that the real one lacks, and can choose the wrong order.", "r²SCAN's large moments on Mn made several metals' volumes over 5% too large in our tests."], "structure": {"origin_choice": 2, "cell": {"a": 4.025, "c": 7.154}, "sites": [["Y", "2c", 0.25, 0.25, 0.3459], ["Mn", "2a", 0.75, 0.25, 0], ["Si", "2c", 0.25, 0.25, 0.78]], "relaxed_in": "r²SCAN", "starting_structure": "a calculated one from the Materials Project", "slab": {"atoms": 24, "thickness_A": 10.7, "surface_cell": {"a": 4.03, "b": 10.77, "gamma": 90.0}}}, "values": {"surface_energy_J_per_m2": 1.7, "work_function_eV": 3.79, "tensile_surface_stress_averaged_over_directions_N_per_m": 0.6, "outer_atoms_move_out_from_slab_middle_A": {"Si": -0.19}, "moment_within_spheres_of_topmost_atoms_μB": {"Mn": 3.69}, "their_moment_within_spheres_in_the_crystal_μB": {"Mn": 3.59}}, "ground_state": {"method": "r²SCAN", "program": "dft", "energy_above_hull_meV_per_atom": 0, "magnetic_order": "antiferromagnetic"}, "notes_on_the_results": {"notes": ["The cut breaks 18.5 Y–Si (2.99 to 3.11 Å), 13.8 Y–Y (3.60 Å), 4.6 Mn–Mn (2.85 Å), 4.6 Mn–Si (2.55 Å) and 4.6 Y–Mn (3.19 Å) bonds per nm², for the two new faces together."]}, "run_times": {"this_property": ["The learned potential PET-OMat, first guess at the structure, which DFT may not use (6 atoms): 8 s on 4 vCPUs (Intel Xeon).", "The learned potential PET-OMat, screening and relaxations of candidate slabs, 3 runs (at most 96 atoms): from 27 s (1 face) to 63 s (12 faces) on 16 vCPUs (Intel Xeon), summing to 2.0 min.", "r²SCAN relaxation in a fixed cell, 3 runs (spin-polarised, cell with vacuum): from 16 s (12 atoms, 81 k-points, 5 steps) to 2.9 min (30 atoms, 27 k-points, 6 steps) on 16 vCPUs (AMD EPYC), summing to 5.5 min.", "r²SCAN single point, 6 runs (spin-polarised): from 17 s (12 atoms, 196 k-points, cell with vacuum) to 4.0 min (30 atoms, 56 k-points, cell with vacuum) on 16 vCPUs (AMD EPYC), summing to 8.6 min.", "Together these used 4.3 vCPU-hours.", "These runs were for 3 cuts of its faces together."]}}